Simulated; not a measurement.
{"step": "CH2C* → CHC* + H*", "covered_by": "I*, 4 in the cell, or 3.9 a nm²", "face": "Ir(111)", "about": "Part of a network of reactions for the thermal atomic layer deposition of Ir on itself. The slab was cut from the crystal at rev-vdW-DF2's lattice (a = 3.859 Å), and is 11.1 Å thick, with its lowest 67% of atoms held. In rev-vdW-DF2's tests of this slab with Cl, CO and an adatom, a finer k-mesh than the energies' moved an energy of adsorption by up to 0.02 eV (1.0%), a wider cell (where the site was the same) by 0.05 eV (2.3%), and more held layers by 0.06 eV (2.9%), where the percentages are of those energies' mean size.", "method": "Plane-wave PAW DFT in our DFT code. rev-vdW-DF2 made the structures and vibrations, from starts that learned potentials proposed, and r²SCAN+rVV10, optB88-vdW and RPBE are single points on those structures. optB88-vdW is close kin to rev-vdW-DF2, so their agreement shows little. RPBE has no dispersion, so it binds large fragments too weakly, to the slab and to each other. A star marks what is adsorbed. Energies are electronic, with no zero-point energy unless they say so. PET-MAD ran with D3 dispersion. The slab is Ir96, with its lowest 64 atoms held, in a cell of 1.03 nm² by 27.5 Å, with a dipole correction. Its k-mesh is 2×2 shifted for structures and 3×3 shifted for energies, which are extrapolated from a Gaussian smearing of 0.2 eV. Each energy had a search for lower electronic states. rev-vdW-DF2's also tested for a magnet, and the other methods have spin only where it found one. In a bond or a structure the slab's atoms are marked (s) and the layer's (l), and z is from the slab's highest atom under the layer alone. Atoms count as bonded within 1.22 times the sum of their covalent radii plus 0.1 Å, and hollows of different stacking aren't told apart. Wavenumbers are with the slab held still, so by the reduced mass the stretch of a bond to one of its atoms is too low, by up to about half where that atom is much the lighter. The layer is held still too, so the stretch of a heavy atom's bond to one of its light atoms can be several times too low. The layer's copies are spectators, and whatever the equation names is added to them. Every structure has that same count, which stay whole on the slab but are arranged anew, and its energy is taken against the layer alone, as its own search arranged it, which needn't be the lowest way. What is added can squeeze the spectators into the rest of a small cell, which can cost more than on a wide face at this coverage. Only a metal atom that is added, bare or in a complex, may bond to spectators, and not if one of its ligands is their like. Any other bond to one counts as another species, and so as another step. Whether such a layer would form, or last at a process's temperature, isn't tested here. Each reactant and product is at its lowest found, in a cell of its own with the whole layer.", "the_layer_alone_in_rev-vdW-DF2": {"copies_by_their_bonds": {"I to 3 Ir": 4}}, "search": "The learned potential PET-MAD began 18 scans and 40 guesses with the bonds half made, tried tops in 64 further arrangements of the spectators, and refined the lowest. DFT tried 3 of its lowest paths, and a lower one may exist. Moves between sites, of the spectators too, are taken to be faster than the step.", "known_errors": ["Against 15 barriers of small molecules on Ru, Rh, Ir and NiAl, derived from measurements (three are those of functionals that match molecular beams, one of them RPBE), the mean absolute error was 0.41 eV (46% of the mean size) in rev-vdW-DF2, 0.50 (55%) in r²SCAN+rVV10, 0.35 (39%) in optB88-vdW and 0.16 (18%) in RPBE. On average rev-vdW-DF2 put the 7 from the gas 0.56 eV (77%) too low, the 5 splittings on the surface 0.29 eV (31%) too low and the 3 recombinations 0.28 eV (22%) too high. In rev-vdW-DF2, 29 differences between them of over 0.2 eV (0.87 on average) were 58% off, and 86% had the right sign. So rev-vdW-DF2 missed our pass mark (0.2 eV and 25%, with differences under 50% off and 85% right in sign). RPBE met it. Trends between faces are barely tested. No measured case had a halogen, a precursor or a large ligand, or was on Mo or a silicide.", "That check is of clean faces. Among spectators only two values were checked, water's binding among O on Ru and CO's barrier to burning among O on Rh (with 0.44 of a layer, against the measured 0.5), and the mean absolute error was 0.18 eV (20% of the mean size) in rev-vdW-DF2, 0.33 (37%) in r²SCAN+rVV10, 0.18 (21%) in optB88-vdW and 0.27 (30%) in RPBE. These are too few for a pass.", "A lower arrangement may exist. A fragment that is no step's reactant has seldom had such a start.", "Of 161 random states and tops on covered faces, a search twice as long from another seed found one lower by over 0.1 eV for 29 (18%), by 1.12 eV at most, and only a higher one for 25. It found one for 1 of the 2 that had none.", "In 14 random cases with no spin in the narrower cells, VASP's r²SCAN+rVV10 gave the saddles' heights over their two ends within 0.008 eV of this program's on average (1.0% of their mean size), and 0.04 eV at worst."], "outcome": "The top is a saddle that was converged on DFT's forces, with a negative curvature along its mode. DFT relaxations from its two sides gave the structures before and after it. Those could stop at 0.05 eV/Å, so either may be a shelf and no true minimum.", "top_above_the_reactants_eV": {"covered": {"rev-vdW-DF2": 1.53, "r²SCAN+rVV10": 1.6, "optB88-vdW": 1.57, "RPBE": 1.64, "range": "0.11 eV, 7% of their mean size (0.07 eV without RPBE)"}, "clean": {"rev-vdW-DF2": 1.44, "r²SCAN+rVV10": 1.46, "optB88-vdW": 1.5, "RPBE": 1.55}}, "top_above_the_products_eV": {"covered": {"rev-vdW-DF2": 0.64, "r²SCAN+rVV10": 0.75, "optB88-vdW": 0.64, "RPBE": 0.62, "range": "0.13 eV, 20% of their mean size (0.11 eV without RPBE)"}, "clean": {"rev-vdW-DF2": 0.78, "r²SCAN+rVV10": 0.89, "optB88-vdW": 0.78, "RPBE": 0.8}}, "reaction_energy_eV": {"covered": {"rev-vdW-DF2": 0.89, "r²SCAN+rVV10": 0.85, "optB88-vdW": 0.93, "RPBE": 1.01, "range": "0.16 eV, 17% of their mean size (0.08 eV without RPBE)", "signs": "agree"}, "clean": {"rev-vdW-DF2": 0.66, "r²SCAN+rVV10": 0.58, "optB88-vdW": 0.72, "RPBE": 0.75}}, "rise_of_the_top_from_the_clean_face_eV": {"rev-vdW-DF2": 0.51, "r²SCAN+rVV10": 0.58, "optB88-vdW": 0.46, "RPBE": 0.63, "range": "0.17 eV, 31% of their mean size (0.12 eV without RPBE)", "signs": "agree"}, "rates": {"about": "By transition-state theory, at kT/h over the highest in free energy of the top and the two sides, with no tunnelling, diffusion or count of equivalent paths. Where two fragments meet, a constant is per site, and is to be multiplied by both coverages. The adsorbate's atoms vibrate harmonically on a rigid slab, with imaginary modes and those under 50 cm⁻¹ raised to that, which understates the entropy of what is loosely bound. They leave out the layer's own vibrations and the entropy of its arrangements.", "°C": [200, 300, 400], "forward": {"rev-vdW-DF2_zero_point_change_to_the_top_eV": -0.21, "rev-vdW-DF2_prefactor_over_the_top_at_300_°C_per_s": "1.4e+13", "log10_rate_constant_per_s": {"rev-vdW-DF2": [-1.1, 1.5, 3.3], "r²SCAN+rVV10": [-1.8, 0.9, 2.8], "optB88-vdW": [-1.5, 1.1, 3.0], "RPBE": [-2.2, 0.6, 2.5], "range": [1.1, 0.9, 0.8], "range_without_RPBE": [0.7, 0.6, 0.5]}}, "backward": {"rev-vdW-DF2_zero_point_change_to_the_top_eV": -0.05, "rev-vdW-DF2_prefactor_over_the_top_at_300_°C_per_s": "4.4e+12", "log10_rate_constant_per_s": {"rev-vdW-DF2": [6.4, 7.5, 8.3], "r²SCAN+rVV10": [5.2, 6.5, 7.5], "optB88-vdW": [6.4, 7.5, 8.3], "RPBE": [6.5, 7.6, 8.4], "range": [1.3, 1.1, 0.9], "range_without_RPBE": [1.2, 1.0, 0.8]}}}, "in_rev-vdW-DF2": {"apart": {"CH2C*": "C to 3 Ir; C to 1 Ir", "CHC*": "C to 3 Ir; C to 2 Ir", "H*": "H to 1 Ir"}, "along_the_path": {"before": {"eV_against_the_top_on_the_structures_mesh": -1.53, "parting_C2–H4_Å": 1.09, "bonded": "C to 3 Ir; C to 1 Ir"}, "top": {"eV_against_the_top_on_the_structures_mesh": 0.0, "parting_C2–H4_Å": 1.64, "bonded": "C to 3 Ir; C to 1 Ir; H to 1 Ir"}, "after": {"eV_against_the_top_on_the_structures_mesh": -0.48, "parting_C2–H4_Å": 2.85, "bonded": "C to 3 Ir; C to 1 Ir; H to 1 Ir"}}, "at_the_top": {"bonds_to_the_slab_Å": {"C1–Ir(s)": [2.02, 2.02, 2.14], "C2–Ir(s)": [2.05], "H4–Ir(s)": [1.73]}, "own_bonds_Å": {"C1–C2": 1.38, "C2–H3": 1.09}, "bader_charge_e": -0.45, "bader_charges_e": {"C1": -0.34, "C2": -0.18, "H3": 0.12, "H4": -0.04}, "work_function_eV": {"the_layer_alone": 4.31, "with_it": 4.33}, "wavenumbers_cm-1": "1007i 219 299 417 460 506 662 696 890 1226 1438 3104", "to_the_nearest_spectators_Å": ["C1–I(l) 3.80", "C1–I(l) 4.33", "C2–I(l) 4.49"], "structure_Å": "C1 0.00 0.00 1.31; C2 -0.78 -0.95 1.94; H3 -1.19 -1.13 2.93; H4 -0.24 -2.48 1.65; Ir(s) -1.54 -0.79 0.05; Ir(s) 1.31 -0.77 -0.02; Ir(s) -0.08 1.60 0.08; Ir(s) -0.09 -3.12 0.05; I(l) 3.14 -1.86 2.38; I(l) -2.79 3.18 2.23; I(l) -4.15 -3.91 2.24"}}, "run_times": ["a search for a fragment's layers with the learned potential PET-MAD (106 atoms): 1,643 s on 16 vCPUs (AMD EPYC).", "anneals by molecular dynamics, and relaxations with a learned potential, and not DFT (100 atoms): 88 s on one shared H100.", "relaxations with a learned potential, and not DFT (100 atoms): 1 s on one shared H100.", "rev-vdW-DF2 relaxation of a slab in our DFT code, 4 runs (100 atoms): 98 to 126 s each on 16 vCPUs (AMD EPYC).", "rev-vdW-DF2 single point on a slab in our DFT code, with a search for lower electronic states, 3 runs (100 to 104 atoms): 185 to 1,211 s each on 16 vCPUs (AMD EPYC, Intel Xeon).", "a search for a fragment's poses with the learned potential PET-MAD (100 atoms): 146 s on 16 vCPUs (AMD EPYC).", "a search for a step's saddles with the learned potential PET-MAD, 2 runs (100 to 104 atoms): 437 to 1,076 s each on 16 vCPUs (AMD EPYC).", "a search for a fragment's poses among spectators with the learned potential PET-MAD (104 atoms): 446 s on 16 vCPUs (Intel Xeon).", "rev-vdW-DF2 search for a saddle and its ends in our DFT code, with the learned potential PET-MAD choosing the steps (104 atoms): 2,539 s on 16 vCPUs (Intel Xeon).", "r²SCAN+rVV10 single point on a slab in our DFT code, with a search for lower electronic states, 2 runs (100 to 104 atoms): 266 to 525 s each on 16 vCPUs (AMD EPYC, Intel Xeon).", "optB88-vdW single point on a slab in our DFT code, with a search for lower electronic states, 2 runs (100 to 104 atoms): 79 to 84 s each on 16 vCPUs (AMD EPYC).", "RPBE single point on a slab in our DFT code, with a search for lower electronic states, 2 runs (100 to 104 atoms): 77 to 218 s each on 16 vCPUs (AMD EPYC, Intel Xeon).", "rev-vdW-DF2 force constants of an adsorbate by finite differences in our DFT code (104 atoms): 1,457 s on 16 vCPUs (Intel Xeon)."]}